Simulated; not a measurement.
{"formula": "La3Se2S", "space_group": "I4/mmm", "property": "plasma frequency and Fermi velocity", "method": {"name": "r²SCAN+rVV10", "program": "The DFT code and BoltzTraP2 26.3.1", "known_error": "In our tests on 28 metals, its plasma frequencies missed the measured ones by 13% in the median and were mostly too high, most of all in the magnets Fe and FeSn, at 1.7 and 2.6 times the measured."}, "notes": ["BoltzTraP2 interpolated the bands from 157 irreducible k-points. The sums over the Fermi surface are at 300 K, without spin–orbit coupling. The plasma frequency is Drude's, unscreened. All electrons are taken to have one mean free path λ, which isn't calculated. Correlations that make electrons heavier are left out."], "caution": "The crystal's structure or ground state is in some doubt; see the notes after the results.", "structure": {"cell": {"a": 4.252, "c": 18.021}, "sites": [["La", "2a", 0, 0, 0], ["La", "4e", 0, 0, 0.3383], ["Se", "4e", 0, 0, 0.1683], ["S", "2b", 0, 0, 0.5]], "relaxed_in": "r²SCAN+rVV10", "starting_structure": "a calculated one from the Alexandria database"}, "values": {"plasma_frequency_eV": 5.01, "rms_fermi_velocity_1e5_m_per_s": 6.5, "resistivity_times_mean_free_path_1e-16_ohm_m2": 14.0, "lowest_plasma_frequency_eV": 4.71, "highest_plasma_frequency_eV": 5.15, "resistivity_times_mean_free_path_along_best_axis_1e-16_ohm_m2": 13.0, "resistivity_times_mean_free_path_along_worst_axis_1e-16_ohm_m2": 16.4}, "ground_state": {"method": "r²SCAN+rVV10", "program": "dft", "energy_above_hull_meV_per_atom": 12, "magnetic_order": "none"}, "notes_on_the_results": {"notes": ["The plasma frequency is 5.15 eV in the ab plane and 4.71 along c, with a root mean square of 5.01. On their own k-mesh, these sums have 0.62 states per eV and atom at the Fermi level.", "The resistivity times λ is 13.0 × 10⁻¹⁶ Ω m² in the ab plane and 16.4 along c, with a harmonic mean of 14.0.", "The remaining notes are on the crystal's structure and ground state.", "Another structure of this formula, one from OQMD in space group P-3m1, lies 9 meV per atom below the crystal."]}, "run_times": {"this_property": ["r²SCAN+rVV10 single point with band energies (6 atoms, 243 k-points, bands at 60 k-points): 11 s on 4 vCPUs (Intel Xeon).", "r²SCAN+rVV10 single point with band energies, 2 runs (6 atoms, 243 k-points): 11 s (bands at 320 k-points) and 13 s (bands at 157 k-points) on 16 vCPUs.", "BoltzTraP2, band interpolation and Boltzmann transport, 2 runs (6 atoms, 5 bands): 8 s (60 irreducible k-points) and 8 s (157 irreducible k-points) on 4 vCPUs (AMD EPYC).", "Together these used 8.2 vCPU-minutes."]}}